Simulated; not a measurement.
{"formula": "SrLa3MgAlO8", "space_group": "Amm2", "property": "orbital make-up of the electronic states", "method": {"name": "r²SCAN, with Löwdin's projections of the states", "program": "our DFT code", "known_error": "In our tests on 61 crystals, our DFT code and VASP agreed within 0.05 eV on a centre and 1 point on a share nine times in ten, but another choice of orbitals often changes a share by 10 to 60% of itself, and typically moves a centre by 0.1 eV, or by 0.3 for an early metal's d and 0.7 for a metal's p."}, "notes": ["Our DFT code projects the states on free atoms' orbitals, made orthogonal by Löwdin's method, and our own script averages over energy, so counts and shares are approximate.", "A shell's centre is the mean energy of the middle 80% of its filled states, over all its element's atoms, and its marks are the means around their 10% and 90% points. Its count includes its share of the bonds, so a formally empty shell has one too.", "What a shell has below the lowest energy that is counted, as in the 2s bands of N, O and F, is left out, so its count can be short.", "Energies are from the valence-band top, and states are counted down to −12 eV. A shell may have gaps between its marks, so its centre is a mean and needn't be a level. Weight in a distant band can pull a mark far out, and the centre too.", "The shares of the highest filled and the lowest empty state are means over any states that are degenerate with them. Those within 0.3 eV can differ, since a flatter band nearby can outweigh that state.", "The rest of the states lies in shells that aren't named, such as most elements' outer s, or in no orbital, as between the atoms. Most metals' empty p shells aren't projected on, so their neighbours' counts and shares take in part of that weight.", "The empty d shell of Sr is projected on for the shares, and not for the counts.", "The d shells of Sr and La are wide enough to take in part of the neighbours' states, so their weight in the filled states can be too high.", "The f shell of La is empty in the free atom, so its count is mixed in from other states, and its weight in the filled states depends much on the projection.", "r²SCAN puts the empty f levels of La too low, so their share of the lowest empty states can be too high.", "The remaining notes are on the crystal's structure and ground state.", "The gap in r²SCAN is typically 20 to 30% too narrow, by our tests."], "values": {"filled_shells": {"La 5d": {"electrons_per_atom": 1.2, "centre_eV": -2.16, "lower_mark_eV": -3.6, "upper_mark_eV": -1.1}, "La 4f": {"electrons_per_atom": 0.2, "centre_eV": -1.37, "lower_mark_eV": -3.1, "upper_mark_eV": -0.4}, "Al 3p": {"electrons_per_atom": 0.6, "centre_eV": -3.2, "lower_mark_eV": -4.2, "upper_mark_eV": -1.7}, "O 2p": {"electrons_per_atom": 5.0, "centre_eV": -1.69, "lower_mark_eV": -3.6, "upper_mark_eV": -0.4}}, "shares_within_0.3_eV_of_the_valence_band_top_percent": {"O 2p": 93, "La 5d": 2, "La 4f": 1, "the rest": 3}, "shares_within_0.3_eV_of_the_conduction_band_bottom_percent": {"La 5d": 66, "La 4f": 17, "Sr 4d": 11, "O 2p": 2, "the rest": 4}, "shares_of_the_highest_filled_state_percent": {"O 2p": 92, "La 5d": 3, "the rest": 5}, "shares_of_the_lowest_empty_state_percent": {"La 5d": 70, "La 4f": 13, "Sr 4d": 13, "O 2p": 1, "the rest": 4}}, "structure": {"cell": {"a": 5.396, "b": 5.415, "c": 12.601}, "sites": [["Sr", "2a", 0, 0, 0], ["La", "2a", 0, 0, 0.2799], ["La", "2b", 0.5, 0, 0.5041], ["La", "2b", 0.5, 0, 0.7825], ["Mg", "2b", 0.5, 0, 0.1374], ["Al", "2a", 0, 0, 0.6434], ["O", "2a", 0, 0, 0.4734], ["O", "2a", 0, 0, 0.8037], ["O", "2b", 0.5, 0, 0.3171], ["O", "2b", 0.5, 0, 0.968], ["O", "8f", 0.2435, 0.2397, 0.6443]], "relaxed_in": "r²SCAN", "starting_structure": "a calculated one from the Materials Project"}, "ground_state": {"method": "r²SCAN", "program": "our DFT code", "energy_above_hull_meV_per_atom": 5, "magnetic_order": "none"}, "run_times": {"this_property": ["Our DFT code, r²SCAN single point with density of states, 2 runs (14 atoms, 5×5×5 k-mesh, 11×11×11 k-mesh for the density of states): 39 s each on 16 vCPUs (AMD EPYC).", "Of these, the runs added for the analysis of the shells (methods run: r²SCAN) used 10 vCPU-minutes.", "Of these, the runs added for the analysis of the band edges (methods run: r²SCAN) used 10 vCPU-minutes.", "A calculation may also rest on runs that weren't added for it."]}}